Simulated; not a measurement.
{"formula": "Sn2TeSe6", "space_group": "C2/m", "property": "effective masses", "method": {"name": "r²SCAN+rVV10 without spin–orbit coupling or phonons, as the bare bands' conductivity masses, averaged over each edge's carriers at 300 K", "program": "The DFT code and BoltzTraP2 26.3.1"}, "notes": ["A carrier's mass is the harmonic mean over directions.", "The distance to the next band is the least at one k-point, among the states within 0.1 eV of the edge.", "Coordinates of k are in the reciprocal axes of the conventional cell."], "caution": "Some of these results are doubtful; see the notes after them.", "values": {"electron_mass_mₑ": 0.36, "electron_masses_by_direction_mₑ": {"at 14° from the normal to the bc plane": 0.19, "along b": 0.63, "at 14° from c": 0.72}, "electron_mass_within_layers_mₑ": 0.32, "electron_density_of_states_mass_mₑ": 0.72, "effective_density_of_conduction_states_at_300_K_per_cm3": 1.5e+19, "conduction_bottom_at": "near k = (0, 0.53, 0)", "distance_to_the_next_conduction_band_eV": 0.26, "hole_mass_mₑ": 0.55, "hole_masses_by_direction_mₑ": {"along b": 0.39, "at 15° from the normal to the ab plane": 0.43, "at 15° from a": 1.7}, "hole_mass_within_layers_mₑ": 0.44, "hole_density_of_states_mass_mₑ": 1.1, "effective_density_of_valence_states_at_300_K_per_cm3": 2.8e+19, "valence_top_at": "near k = (1, 0.2, −0.5)", "distance_to_the_next_valence_band_eV": 0.58}, "structure": {"cell": {"a": 16.674, "b": 3.864, "c": 7.734, "beta": 103.06}, "sites": [["Sn", "4i", 0.3327, 0, 0.6649], ["Te", "2a", 0, 0, 0], ["Se", "4i", 0.1725, 0, 0.0898], ["Se", "4i", 0.166, 0, 0.5824], ["Se", "4i", 0.5002, 0, 0.7376]], "relaxed_in": "r²SCAN+rVV10", "starting_structure": "a calculated one from the Alexandria database"}, "ground_state": {"method": "r²SCAN+rVV10", "program": "dft", "energy_above_hull_meV_per_atom": 8, "magnetic_order": "none"}, "notes_on_the_results": {"notes": ["The gap of these bands, 0.30 eV, is well under HSE06's with spin–orbit coupling, 0.59, so a light band's mass is probably too light.", "The remaining notes are on the crystal's structure and ground state.", "In r²SCAN+rVV10, a gap as narrow as this crystal's is often half the real one, or less."], "on_the_method": {"known_error": "These bands' gap is far from HSE06's, which our tests don't cover, and a light band's mass can then be off by a factor of two or more."}}, "run_times": {"this_property": ["r²SCAN+rVV10 single point with band energies, 5 runs (9 atoms, 96 k-points): from 8 s (bands at 69 k-points) to 25 s (bands at 320 k-points) on 16 vCPUs (AMD EPYC), summing to 90 s.", "r²SCAN+rVV10 single point with band energies (9 atoms, 96 k-points, bands at 2 k-points): 18 s on 4 vCPUs (AMD EPYC).", "BoltzTraP2, band interpolation and Boltzmann transport (9 atoms, 3 bands, 574 irreducible k-points): 4 s on 4 vCPUs (Intel Xeon).", "Together these used 25 vCPU-minutes."]}}